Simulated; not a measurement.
{"pair": "Rh–Au", "atomic_numbers": [45, 79], "series": ["Short-range repulsion between Rh and another atom", "Short-range repulsion between Au and another atom"], "about": "The energy of two neutral atoms as they're pushed together, over that of the separate atoms in the same method. It sets how an ion scatters and slows in plasma etching, sputtering and implantation. Each value is that of the lowest electronic state found with the nuclei at rest. A real collision can be too fast to stay in that state, and can eject electrons, and in a solid the neighbours change the last few eV.", "method": "All-electron calculations in PySCF, spin-unrestricted, with scalar relativity (spin-free X2C), Gaussian nuclei, density fitting and no spin–orbit coupling. The basis is Dyall's uncontracted all-electron triple-zeta one, to which we added even-tempered diffuse functions, and d and f functions in its gaps. It has no counterpoise correction. Of the functionals, r²SCAN is the main one, and only ωB97M-V has a term for dispersion.", "search": "At each distance r²SCAN searched the spins and the numbers of filled σ, π, δ and φ orbitals, in the like double-zeta basis, with real orbitals and the symmetry C2v. It moved one electron at a time, tried the neighbouring distances' configurations and orbitals, and tried opposite spins on the two atoms. The other methods ranked up to twelve of its configurations within 2 eV of its lowest, in that basis. Its own lowest few and each of theirs were then run in the triple-zeta basis, where each method gives its lowest. They all start from r²SCAN's orbitals, so they can miss a state that it puts higher or lacks, as where Hartree–Fock would part the two spins further, or slide into another of the same symmetry. No solution's stability was tested, so one may be a saddle point, and too high. For each free atom, up to eight within 2 eV were run in every method. A d-block atom was also run from every high-spin filling of its s and d orbitals, and of their hybrids. Under about 100 eV, Hartree–Fock then made a like search of its own for the pair, and gives the lower of its two results. MP2 and CCSD(T) weren't run on that search's states.", "correlated_methods": "CCSD(T) is unrestricted MP2 in the triple-zeta basis, plus the difference between CCSD(T) and MP2 in the double-zeta one, without its highest empty orbitals. For the pair it's the lowest over the configurations that are lowest in r²SCAN, ωB97M-V or MP2. A run with an amplitude over 0.6 has broken down, and isn't counted, for the pair or for an atom. CCSD(T) also needs the same Hartree–Fock determinant in both bases. So under 100 eV it isn't given where a jump in the difference between their MP2 correlation energies suggests otherwise, as at about 0.2% of points. MP2 and CCSD(T) correlate the outer 20 of the 124 electrons, and are given only at distances where a gap still lies between those and the rest. In MP2 tests of four heavy pairs that freeze shallow shells, that raised the repulsion by up to 4% at 20 to 110 eV, and by up to 16% at a few eV.", "formulas": "ZBL, Kr–C and Molière aren't calculations of this pair. They're the general screened Coulomb formulas that simulators of sputtering and implantation use, with the last two on Firsov's screening length, as in SDTrimSP's manual (Mutzke et al., report IPP 2019-02).", "numerical_checks": "A sample of 89 pairs was searched again, about twice as widely. Atoms with open d shells are the hardest to search, and there is one such atom in 39 of those pairs, and two in 14. Of the sample's 1845 distances, the second search was over 0.05 eV lower at 5 (at worst by 0.08 eV, for Mg–La at 2.2 Å, or 4% of its energy of 2.11 eV), and the first at 4 (at worst by 0.12 eV, for Br–Zr at 2 Å, or 7.1% of its energy of -1.67 eV). At 24 test geometries of 12 pairs, a much finer grid, exact integrals on the same density, and dropping fewer nearly dependent functions each moved r²SCAN's repulsion by at most 0.004 eV, and at most 0.7%.", "lab_check": "This sort of pair hasn't been checked against measurements, which we have only for pairs of noble gases. Pairs of noble gases missed our check against 26 curves of 14 pairs, which were fitted to the scattering of fast beams between 1954 and 1974, and mostly come from one review (Leonas, Sov. Phys. Usp. 15, 266 (1973)). At the middles of those curves, from 0.4 to 78 eV, r²SCAN's closest approach is off by a mean 5.4% (the mark was 5%, the signed mean is +3.7% and the worst 13%), CCSD(T)'s by 5.4% and the ZBL formula's by 9.7%. In its changes between pairs, of a mean 0.61 Å, r²SCAN is off by 21% (the mark was a third), with the right sign in 219 of the 222 over 0.1 Å.", "free_atoms_in_r²SCAN": {"Rh": {"spin": 3, "highest_filled_level_eV": -4.94, "spin_in_other_methods": {"LDA": 1}}, "Au": {"spin": 1, "highest_filled_level_eV": -6.33}}, "energies_eV": [{"distance_Å": 0.4, "r²SCAN": 7984.4, "LDA": 7962.8, "PBE0": 7979.3, "ωB97M-V": 7984.0, "Hartree–Fock": 7995.6, "MP2": 7992.5, "CCSD(T)": 7993.0, "ZBL": 8677.9, "Kr–C": 7591.4, "Molière": 9170.8}, {"distance_Å": 0.45, "r²SCAN": 5546.7, "LDA": 5530.3, "PBE0": 5543.3, "ωB97M-V": 5546.8, "Hartree–Fock": 5554.4, "ZBL": 6118.4, "Kr–C": 5286.6, "Molière": 6636.5}, {"distance_Å": 0.5, "r²SCAN": 3959.5, "LDA": 3945.3, "PBE0": 3956.3, "ωB97M-V": 3959.0, "Hartree–Fock": 3965.1, "ZBL": 4413.1, "Kr–C": 3765.1, "Molière": 4875.3}, {"distance_Å": 0.6, "r²SCAN": 2170.4, "LDA": 2159.9, "PBE0": 2168.7, "ωB97M-V": 2170.6, "Hartree–Fock": 2176.5, "ZBL": 2420.1, "Kr–C": 2013.9, "Molière": 2716.7}, {"distance_Å": 0.7, "r²SCAN": 1250.0, "LDA": 1241.6, "PBE0": 1248.8, "ωB97M-V": 1250.3, "Hartree–Fock": 1255.5, "ZBL": 1399.2, "Kr–C": 1136.0, "Molière": 1560.0}, {"distance_Å": 0.8, "r²SCAN": 730.2, "LDA": 724.1, "PBE0": 729.4, "ωB97M-V": 730.6, "Hartree–Fock": 734.2, "ZBL": 841.6, "Kr–C": 665.4, "Molière": 915.0}, {"distance_Å": 0.9, "r²SCAN": 436.3, "LDA": 431.7, "PBE0": 435.8, "ωB97M-V": 436.6, "Hartree–Fock": 439.3, "ZBL": 522.4, "Kr–C": 400.4, "Molière": 545.3}, {"distance_Å": 1.0, "r²SCAN": 268.1, "LDA": 264.4, "PBE0": 267.8, "ωB97M-V": 268.4, "Hartree–Fock": 270.9, "MP2": 269.2, "CCSD(T)": 269.5, "ZBL": 333.1, "Kr–C": 245.7, "Molière": 329.1}, {"distance_Å": 1.1, "r²SCAN": 168.7, "LDA": 165.5, "PBE0": 168.7, "ωB97M-V": 169.0, "Hartree–Fock": 171.8, "MP2": 169.4, "CCSD(T)": 169.9, "ZBL": 217.4, "Kr–C": 153.1, "Molière": 200.6}, {"distance_Å": 1.2, "r²SCAN": 107.8, "LDA": 105.1, "PBE0": 108.0, "ωB97M-V": 108.5, "Hartree–Fock": 111.2, "MP2": 108.3, "CCSD(T)": 109.2, "ZBL": 144.9, "Kr–C": 96.4, "Molière": 123.3}, {"distance_Å": 1.3, "r²SCAN": 68.91, "LDA": 66.36, "PBE0": 69.36, "ωB97M-V": 69.84, "Hartree–Fock": 72.95, "MP2": 69.19, "CCSD(T)": 70.27, "ZBL": 98.42, "Kr–C": 61.26, "Molière": 76.3}, {"distance_Å": 1.4, "r²SCAN": 43.73, "LDA": 41.32, "PBE0": 44.33, "ωB97M-V": 44.78, "Hartree–Fock": 48.55, "MP2": 43.97, "CCSD(T)": 45.09, "ZBL": 68.03, "Kr–C": 39.2, "Molière": 47.51}, {"distance_Å": 1.5, "r²SCAN": 27.29, "LDA": 25.03, "PBE0": 27.95, "ωB97M-V": 28.38, "Hartree–Fock": 32.57, "MP2": 27.21, "CCSD(T)": 28.45, "ZBL": 47.76, "Kr–C": 25.23, "Molière": 29.73}, {"distance_Å": 1.6, "r²SCAN": 16.6, "LDA": 14.5, "PBE0": 17.28, "ωB97M-V": 17.65, "Hartree–Fock": 21.56, "MP2": 16.29, "CCSD(T)": 17.63, "ZBL": 34.0, "Kr–C": 16.32, "Molière": 18.69}, {"distance_Å": 1.8, "r²SCAN": 5.023, "LDA": 3.231, "PBE0": 5.602, "ωB97M-V": 5.804, "Hartree–Fock": 9.422, "MP2": 5.048, "CCSD(T)": 5.774, "ZBL": 17.87, "Kr–C": 6.911, "Molière": 7.469}, {"distance_Å": 2.0, "r²SCAN": 0.118, "LDA": -1.331, "PBE0": 0.637, "ωB97M-V": 0.726, "Hartree–Fock": 3.447, "MP2": 0.313, "CCSD(T)": 0.716, "ZBL": 9.755, "Kr–C": 2.964, "Molière": 3.022}, {"distance_Å": 2.2, "r²SCAN": -1.875, "LDA": -2.919, "PBE0": -1.422, "ωB97M-V": -1.369, "Hartree–Fock": 0.714, "MP2": -1.781, "CCSD(T)": -1.471, "ZBL": 5.482, "Kr–C": 1.285, "Molière": 1.235}, {"distance_Å": 2.4, "r²SCAN": -2.468, "LDA": -3.251, "PBE0": -2.106, "ωB97M-V": -2.122, "Hartree–Fock": -0.379, "MP2": -2.394, "CCSD(T)": -2.188, "ZBL": 3.148, "Kr–C": 0.561, "Molière": 0.509}], "closest_approach": {"about": "The turning point of a head-on collision with that energy in the centre-of-mass frame, by interpolating each method's energies.", "values": [{"energy_eV": 1, "distance_Å": {"r²SCAN": 1.948, "LDA": 1.875, "PBE0": 1.977, "ωB97M-V": 1.983, "Hartree–Fock": 2.169, "MP2": 1.958, "CCSD(T)": 1.983, "ZBL": 2.831, "Kr–C": 2.26, "Molière": 2.247}, "formulas'_errors_in_%_of_r²SCAN's_distance": {"ZBL": 45.4, "Kr–C": 16.1, "Molière": 15.4}, "of_the_methods_but_Hartree–Fock": {"spread_in_%_of_r²SCAN's_distance": 5.6, "against_ZBL": "all stop the atoms closer together"}}, {"energy_eV": 3, "distance_Å": {"r²SCAN": 1.863, "LDA": 1.807, "PBE0": 1.883, "ωB97M-V": 1.889, "Hartree–Fock": 2.023, "MP2": 1.867, "CCSD(T)": 1.889, "ZBL": 2.418, "Kr–C": 1.997, "Molière": 2.002}, "formulas'_errors_in_%_of_r²SCAN's_distance": {"ZBL": 29.8, "Kr–C": 7.2, "Molière": 7.4}, "of_the_methods_but_Hartree–Fock": {"spread_in_%_of_r²SCAN's_distance": 4.4, "against_ZBL": "all stop the atoms closer together"}}, {"energy_eV": 10, "distance_Å": {"r²SCAN": 1.692, "LDA": 1.66, "PBE0": 1.703, "ωB97M-V": 1.708, "Hartree–Fock": 1.787, "MP2": 1.69, "CCSD(T)": 1.708, "ZBL": 1.992, "Kr–C": 1.714, "Molière": 1.736}, "formulas'_errors_in_%_of_r²SCAN's_distance": {"ZBL": 17.7, "Kr–C": 1.2, "Molière": 2.6}, "of_the_methods_but_Hartree–Fock": {"spread_in_%_of_r²SCAN's_distance": 2.9, "against_ZBL": "all stop the atoms closer together"}}, {"energy_eV": 30, "distance_Å": {"r²SCAN": 1.48, "LDA": 1.465, "PBE0": 1.485, "ωB97M-V": 1.488, "Hartree–Fock": 1.52, "MP2": 1.48, "CCSD(T)": 1.489, "ZBL": 1.638, "Kr–C": 1.461, "Molière": 1.498}, "formulas'_errors_in_%_of_r²SCAN's_distance": {"ZBL": 10.6, "Kr–C": -1.3, "Molière": 1.2}, "of_the_methods_but_Hartree–Fock": {"spread_in_%_of_r²SCAN's_distance": 1.6, "against_ZBL": "all stop the atoms closer together"}}, {"energy_eV": 100, "distance_Å": {"r²SCAN": 1.217, "LDA": 1.211, "PBE0": 1.217, "ωB97M-V": 1.219, "Hartree–Fock": 1.225, "MP2": 1.218, "CCSD(T)": 1.22, "ZBL": 1.296, "Kr–C": 1.192, "Molière": 1.243}, "formulas'_errors_in_%_of_r²SCAN's_distance": {"ZBL": 6.5, "Kr–C": -2.0, "Molière": 2.2}, "of_the_methods_but_Hartree–Fock": {"spread_in_%_of_r²SCAN's_distance": 0.7, "against_ZBL": "all stop the atoms closer together"}}, {"energy_eV": 300, "distance_Å": {"r²SCAN": 0.976, "LDA": 0.974, "PBE0": 0.976, "ωB97M-V": 0.977, "Hartree–Fock": 0.978, "ZBL": 1.024, "Kr–C": 0.959, "Molière": 1.019}, "formulas'_errors_in_%_of_r²SCAN's_distance": {"ZBL": 4.9, "Kr–C": -1.8, "Molière": 4.3}, "of_the_methods_but_Hartree–Fock": {"spread_in_%_of_r²SCAN's_distance": 0.3, "against_ZBL": "all stop the atoms closer together"}}, {"energy_eV": 1000, "distance_Å": {"r²SCAN": 0.741, "LDA": 0.74, "PBE0": 0.741, "ωB97M-V": 0.741, "Hartree–Fock": 0.742, "ZBL": 0.765, "Kr–C": 0.723, "Molière": 0.783}, "formulas'_errors_in_%_of_r²SCAN's_distance": {"ZBL": 3.3, "Kr–C": -2.4, "Molière": 5.7}, "of_the_methods_but_Hartree–Fock": {"spread_in_%_of_r²SCAN's_distance": 0.2, "against_ZBL": "all stop the atoms closer together"}}, {"energy_eV": 3000, "distance_Å": {"r²SCAN": 0.545, "LDA": 0.544, "PBE0": 0.544, "ωB97M-V": 0.545, "Hartree–Fock": 0.545, "ZBL": 0.563, "Kr–C": 0.535, "Molière": 0.583}, "formulas'_errors_in_%_of_r²SCAN's_distance": {"ZBL": 3.4, "Kr–C": -1.7, "Molière": 7.0}, "of_the_methods_but_Hartree–Fock": {"spread_in_%_of_r²SCAN's_distance": 0.1, "against_ZBL": "all stop the atoms closer together"}}]}, "momentum_transfer_cross_section": {"about": "The classical scattering integral of 1 − cos θ over the impact area, at that energy in the centre-of-mass frame, by our own quadrature. A calculated curve counts only where it's positive, so the pair's attraction is left out. The nuclear stopping is the energy that the moving atom loses to one at rest, integrated over the impact area, and so is that area times half its loss in a head-on collision. It's for the elements' mean masses, and leaves out electronic stopping.", "values": [{"energy_eV": 100, "area_Å²": {"r²SCAN": 5.3, "LDA": 5.24, "PBE0": 5.31, "ωB97M-V": 5.32, "Hartree–Fock": 5.4, "MP2": 5.3, "CCSD(T)": 5.33, "ZBL": 6.05, "Kr–C": 5.04, "Molière": 5.42}, "formulas'_errors_in_%_of_r²SCAN's_area": {"ZBL": 14.3, "Kr–C": -4.9, "Molière": 2.2}, "nuclear_stopping": {"Rh on Au": {"energy_in_the_laboratory_eV": 152, "eV_Å²": {"r²SCAN": 364.0, "ZBL": 415.0}}, "Au on Rh": {"energy_in_the_laboratory_eV": 291, "eV_Å²": {"r²SCAN": 696.0, "ZBL": 795.0}}}}, {"energy_eV": 300, "area_Å²": {"r²SCAN": 3.49, "LDA": 3.47, "PBE0": 3.49, "ωB97M-V": 3.49, "Hartree–Fock": 3.5, "ZBL": 3.85, "Kr–C": 3.34, "Molière": 3.72}, "formulas'_errors_in_%_of_r²SCAN's_area": {"ZBL": 10.2, "Kr–C": -4.3, "Molière": 6.5}, "nuclear_stopping": {"Rh on Au": {"energy_in_the_laboratory_eV": 457, "eV_Å²": {"r²SCAN": 719.0, "ZBL": 792.0}}, "Au on Rh": {"energy_in_the_laboratory_eV": 874, "eV_Å²": {"r²SCAN": 1380.0, "ZBL": 1520.0}}}}, {"energy_eV": 1000, "area_Å²": {"r²SCAN": 2.06, "LDA": 2.05, "PBE0": 2.05, "ωB97M-V": 2.06, "Hartree–Fock": 2.06, "ZBL": 2.21, "Kr–C": 1.97, "Molière": 2.28}, "formulas'_errors_in_%_of_r²SCAN's_area": {"ZBL": 7.4, "Kr–C": -4.3, "Molière": 10.8}, "nuclear_stopping": {"Rh on Au": {"energy_in_the_laboratory_eV": 1522, "eV_Å²": {"r²SCAN": 1410.0, "ZBL": 1520.0}}, "Au on Rh": {"energy_in_the_laboratory_eV": 2914, "eV_Å²": {"r²SCAN": 2700.0, "ZBL": 2900.0}}}}, {"energy_eV": 3000, "area_Å²": {"r²SCAN": 1.17, "LDA": 1.16, "PBE0": 1.17, "ωB97M-V": 1.17, "Hartree–Fock": 1.17, "ZBL": 1.24, "Kr–C": 1.12, "Molière": 1.32}, "formulas'_errors_in_%_of_r²SCAN's_area": {"ZBL": 6.2, "Kr–C": -4.4, "Molière": 13.4}, "nuclear_stopping": {"Rh on Au": {"energy_in_the_laboratory_eV": 4567, "eV_Å²": {"r²SCAN": 2400.0, "ZBL": 2550.0}}, "Au on Rh": {"energy_in_the_laboratory_eV": 8742, "eV_Å²": {"r²SCAN": 4600.0, "ZBL": 4880.0}}}}]}, "electronic_states": {"about": "In r²SCAN. The screening is the energy as a share of the bare nuclei's repulsion. The spin is the excess of electrons with one spin over those with the other, or 2S. Where S² is well over S(S + 1), the determinant mixes several spin states, and its spin needn't be the true ground state's. Other methods' spins are given where their lowest configuration's differs. A dipole is positive if the second atom's end is. The next configuration's energy is over the lowest's, and is given only where one that was run lies within 1 eV. It has to differ in its numbers of σ, π, δ or φ electrons, or of doubly filled orbitals.", "values": [{"distance_Å": 0.4, "screening": 0.0624, "electrons": "43 σ, 50 π, 24 δ, 7 φ", "spin": 4, "S²": 6.01, "highest_filled_level_eV": -4.3, "dipole_D": 0.14, "next_configuration_eV": 0.92, "starts_tried": 26}, {"distance_Å": 0.45, "screening": 0.0488, "electrons": "43 σ, 51 π, 24 δ, 6 φ", "S²": 2.96, "highest_filled_level_eV": -4.08, "dipole_D": -1.08, "next_configuration_eV": 0.14, "starts_tried": 22}, {"distance_Å": 0.5, "screening": 0.0387, "electrons": "44 σ, 52 π, 24 δ, 4 φ", "spin": 0, "S²": 0.05, "highest_filled_level_eV": -4.86, "dipole_D": -3.81, "next_configuration_eV": 0.73, "starts_tried": 16}, {"distance_Å": 0.6, "screening": 0.0254, "electrons": "44 σ, 52 π, 24 δ, 4 φ", "spin": 0, "S²": 0.35, "highest_filled_level_eV": -5.67, "dipole_D": -2.7, "next_configuration_eV": 0.5, "starts_tried": 12}, {"distance_Å": 0.7, "screening": 0.0171, "electrons": "44 σ, 52 π, 24 δ, 4 φ", "spin": 0, "S²": 0.0, "highest_filled_level_eV": -5.4, "dipole_D": -2.92, "next_configuration_eV": 0.16, "starts_tried": 15}, {"distance_Å": 0.8, "screening": 0.0114, "electrons": "45 σ, 51 π, 24 δ, 4 φ", "S²": 2.01, "highest_filled_level_eV": -5.24, "dipole_D": -1.15, "next_configuration_eV": 0.31, "starts_tried": 12}, {"distance_Å": 0.9, "screening": 0.00767, "electrons": "45 σ, 51 π, 24 δ, 4 φ", "S²": 2.02, "highest_filled_level_eV": -4.97, "dipole_D": -0.98, "next_configuration_eV": 0.37, "starts_tried": 15}, {"distance_Å": 1.0, "screening": 0.00524, "electrons": "45 σ, 51 π, 24 δ, 4 φ", "S²": 2.03, "highest_filled_level_eV": -4.75, "dipole_D": -0.97, "next_configuration_eV": 0.02, "starts_tried": 16}, {"distance_Å": 1.1, "screening": 0.00363, "electrons": "46 σ, 50 π, 24 δ, 4 φ", "S²": 2.02, "highest_filled_level_eV": -5.03, "dipole_D": 1.6, "next_configuration_eV": 0.3, "starts_tried": 18}, {"distance_Å": 1.2, "screening": 0.00253, "electrons": "45 σ, 51 π, 24 δ, 4 φ", "spin": 4, "S²": 6.01, "highest_filled_level_eV": -4.85, "dipole_D": -0.86, "next_configuration_eV": 0.44, "starts_tried": 21}, {"distance_Å": 1.3, "screening": 0.00175, "electrons": "45 σ, 51 π, 24 δ, 4 φ", "spin": 4, "S²": 6.01, "highest_filled_level_eV": -4.22, "dipole_D": 0.08, "next_configuration_eV": 0.12, "starts_tried": 20}, {"distance_Å": 1.4, "screening": 0.0012, "electrons": "45 σ, 51 π, 24 δ, 4 φ", "S²": 2.19, "highest_filled_level_eV": -3.73, "dipole_D": -0.58, "spin_in_other_methods": {"Hartree–Fock": 4}, "next_configuration_eV": 0.23, "starts_tried": 18}, {"distance_Å": 1.5, "screening": 0.0008, "electrons": "45 σ, 51 π, 24 δ, 4 φ", "S²": 2.04, "highest_filled_level_eV": -3.85, "dipole_D": -0.27, "spin_in_other_methods": {"MP2": 0}, "next_configuration_eV": 0.34, "starts_tried": 18}, {"distance_Å": 1.6, "screening": 0.000519, "electrons": "45 σ, 51 π, 24 δ, 4 φ", "S²": 2.02, "highest_filled_level_eV": -3.99, "dipole_D": -0.38, "spin_in_other_methods": {"Hartree–Fock": 4, "MP2": 0, "CCSD(T)": 0}, "next_configuration_eV": 0.33, "starts_tried": 17}, {"distance_Å": 1.8, "screening": 0.000177, "electrons": "45 σ, 51 π, 24 δ, 4 φ", "S²": 2.02, "highest_filled_level_eV": -4.19, "dipole_D": -1.01, "next_configuration_eV": 0.22, "starts_tried": 18}, {"screening": 4.59e-06, "electrons": "45 σ, 51 π, 24 δ, 4 φ", "S²": 2.01, "highest_filled_level_eV": -4.57, "dipole_D": -1.45, "next_configuration_eV": 0.08, "starts_tried": 21}, {"distance_Å": 2.2, "screening": -8.06e-05, "electrons": "45 σ, 52 π, 23 δ, 4 φ", "S²": 2.01, "highest_filled_level_eV": -4.87, "dipole_D": -2.04, "next_configuration_eV": 0.06, "starts_tried": 21}, {"distance_Å": 2.4, "screening": -0.000116, "electrons": "45 σ, 52 π, 23 δ, 4 φ", "S²": 2.01, "highest_filled_level_eV": -5.12, "dipole_D": -2.4, "next_configuration_eV": 0.1, "starts_tried": 21}]}, "convergence_with_the_basis": [{"distance_Å": 0.5, "r²SCAN_eV": {"double_zeta": 3995.1, "triple_zeta": 3959.5, "quadruple_zeta": 3950.8}, "triple_over_quadruple_in_%": 0.2}, {"distance_Å": 1.0, "r²SCAN_eV": {"double_zeta": 273.4, "triple_zeta": 268.1, "quadruple_zeta": 265.6}, "triple_over_quadruple_in_%": 0.9}, {"distance_Å": 1.5, "r²SCAN_eV": {"double_zeta": 28.2, "triple_zeta": 27.29, "quadruple_zeta": 27.19}, "triple_over_quadruple_in_%": 0.4}, {"distance_Å": 1.8, "r²SCAN_eV": {"double_zeta": 5.3, "triple_zeta": 5.023, "quadruple_zeta": 5.004}, "triple_over_quadruple_in_%": 0.4}], "against_VASP": {"about": "How close VASP's PAW files can come. These are other runs than those above: r²SCAN without spin and with Fermi smearing of 0.3 eV, for the pair and its atoms, so that both codes treat spin and occupations alike. The values are free energies. VASP had its PBE-made files, a cubic box of 11 Å and the stated cutoff. Its error is against PySCF with all electrons, and includes those of its frozen cores, its overlapping spheres, its cutoff and its box, and that of PySCF's basis. The box's reached 3.5% in tests with Cs, at 3 eV. VASP's error is given as a percentage only where the all-electron repulsion is over 3 eV. A null is a run that didn't converge or finish, as VASP's may not where its spheres overlap far.", "values": [{"distance_Å": 1.1, "all_electrons_eV": 168.6, "VASP_eV": {"Rh and Au at 400 eV": 56.03, "Rh_pv and Au at 400 eV": 104.3, "Rh_sv_GW and Au_sv_GW at 900 eV": 188.4}, "error_in_%": {"Rh and Au at 400 eV": -66.8, "Rh_pv and Au at 400 eV": -38.1, "Rh_sv_GW and Au_sv_GW at 900 eV": 11.8}}, {"distance_Å": 1.2, "all_electrons_eV": 107.7, "VASP_eV": {"Rh and Au at 400 eV": 38.29, "Rh_pv and Au at 400 eV": 68.96, "Rh_sv_GW and Au_sv_GW at 900 eV": 119.5}, "error_in_%": {"Rh and Au at 400 eV": -64.5, "Rh_pv and Au at 400 eV": -36.0, "Rh_sv_GW and Au_sv_GW at 900 eV": 10.9}}, {"distance_Å": 1.3, "all_electrons_eV": 68.64, "VASP_eV": {"Rh and Au at 400 eV": 27.65, "Rh_pv and Au at 400 eV": 46.54, "Rh_sv_GW and Au_sv_GW at 900 eV": 75.44}, "error_in_%": {"Rh and Au at 400 eV": -59.7, "Rh_pv and Au at 400 eV": -32.2, "Rh_sv_GW and Au_sv_GW at 900 eV": 9.9}}, {"distance_Å": 1.4, "all_electrons_eV": 43.3, "VASP_eV": {"Rh and Au at 400 eV": 20.41, "Rh_pv and Au at 400 eV": 31.72, "Rh_sv_GW and Au_sv_GW at 900 eV": 46.81}, "error_in_%": {"Rh and Au at 400 eV": -52.9, "Rh_pv and Au at 400 eV": -26.7, "Rh_sv_GW and Au_sv_GW at 900 eV": 8.1}}, {"distance_Å": 1.5, "all_electrons_eV": 26.83, "VASP_eV": {"Rh and Au at 400 eV": 14.85, "Rh_pv and Au at 400 eV": 21.46, "Rh_sv_GW and Au_sv_GW at 900 eV": 28.39}, "error_in_%": {"Rh and Au at 400 eV": -44.6, "Rh_pv and Au at 400 eV": -20.0, "Rh_sv_GW and Au_sv_GW at 900 eV": 5.8}}, {"distance_Å": 1.6, "all_electrons_eV": 16.09, "VASP_eV": {"Rh and Au at 400 eV": 10.31, "Rh_pv and Au at 400 eV": 14.05, "Rh_sv_GW and Au_sv_GW at 900 eV": 16.76}, "error_in_%": {"Rh and Au at 400 eV": -35.9, "Rh_pv and Au at 400 eV": -12.7, "Rh_sv_GW and Au_sv_GW at 900 eV": 4.1}}, {"distance_Å": 1.8, "all_electrons_eV": 4.534, "VASP_eV": {"Rh and Au at 400 eV": 3.474, "Rh_pv and Au at 400 eV": 4.518, "Rh_sv_GW and Au_sv_GW at 900 eV": 4.685}, "error_in_%": {"Rh and Au at 400 eV": -23.4, "Rh_pv and Au at 400 eV": -0.4, "Rh_sv_GW and Au_sv_GW at 900 eV": 3.3}}, {"distance_Å": 2.0, "all_electrons_eV": -0.266, "VASP_eV": {"Rh and Au at 400 eV": -0.428, "Rh_pv and Au at 400 eV": -0.191, "Rh_sv_GW and Au_sv_GW at 900 eV": -0.213}}, {"distance_Å": 2.2, "all_electrons_eV": -2.052, "VASP_eV": {"Rh and Au at 400 eV": -2.077, "Rh_pv and Au at 400 eV": -2.022, "Rh_sv_GW and Au_sv_GW at 900 eV": -2.017}}, {"distance_Å": 2.4, "all_electrons_eV": -2.497, "VASP_eV": {"Rh and Au at 400 eV": -2.507, "Rh_pv and Au at 400 eV": -2.482, "Rh_sv_GW and Au_sv_GW at 900 eV": -2.467}}]}, "run_times": ["a free atom's levels in PySCF, in r²SCAN and then Hartree–Fock, to choose its frozen core, 2 runs (1 atoms): 23 to 28 s each on 16 vCPUs (AMD EPYC).", "all-electron runs of a free atom in PySCF: a search of its configurations in r²SCAN, and then LDA, PBE0, ωB97M-V, Hartree–Fock, MP2 and CCSD(T), 2 runs (1 atoms): 109 to 216 s each on 16 vCPUs (AMD EPYC).", "all-electron runs of the pair at each distance in PySCF: a search of its configurations in r²SCAN, and then LDA, PBE0, ωB97M-V, Hartree–Fock, MP2 and CCSD(T) (2 atoms): 11,378 s on 32 vCPUs (Intel Xeon).", "a search of the pair's configurations, in all-electron Hartree–Fock in PySCF (2 atoms): 4,819 s on 32 vCPUs (Intel Xeon).", "all-electron runs of a free atom in PySCF, from each high-spin filling of its s and d orbitals: r²SCAN, LDA, PBE0, ωB97M-V, Hartree–Fock, MP2 and CCSD(T), 2 runs (1 atoms): 109 to 212 s each on 16 vCPUs (AMD EPYC, Intel Xeon).", "all-electron r²SCAN single points without spin in PySCF, of the pair and its atoms (2 atoms): 287 s on 16 vCPUs (AMD EPYC)."]}